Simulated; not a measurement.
{"formula": "Fe2AuO", "space_group": "Ima2", "property": "Mössbauer parameters", "of": {"nucleus": "197Au"}, "method": {"name": "r²SCAN", "program": "dft", "known_error": "Those of linear gold(I) were 11 to 38% too small, and those of square-planar gold(III) up to 1.9 mm/s off, most of all where the measured one is near zero. These runs use the DFT code's usual PAW data, as the ground state did."}, "notes": ["The hyperfine field rests on the calculated magnetic order, leaves out its orbital and dipolar parts, which can be as large, and isn't given as a value. It has hardly been tested at this nucleus, and may be several times off.", "Spin–orbit coupling is left out, which can move the gradients at and beside Au. In our tests it moved some heavy elements' by next to nothing, and Bi's in Bi₂Se₃ by over half.", "The gradients are those of the magnetic state, whose order, uneven filling of the orbitals or slight distortion can give a site a gradient or an asymmetry that the structure's symmetry forbids.", "The line was fitted to shifts from −1.47 to +2.45 mm/s, so one outside that range may be further off.", "The remaining notes are on the crystal's structure and ground state.", "r²SCAN can give a metal moments that are too large, or that the real one lacks, and can choose the wrong order.", "r²SCAN puts the magnetic metals Cr, Fe and Co too low in energy beside many of their compounds, so this crystal's energy above the hull may be too high."], "structure": {"cell": {"a": 5.675, "b": 9.415, "c": 4.007}, "sites": [["Fe", "4a", 0, 0, 0], ["Fe", "4b", 0.25, 0.1363, 0.4274], ["Au", "4b", 0.25, 0.6455, 0.9829], ["O", "4b", 0.25, 0.1463, 0.9282]], "relaxed_in": "r²SCAN", "starting_structure": "a calculated one from the Alexandria database"}, "values": {"sites": {"Au": {"isomer_shift_mm_per_s": null, "quadrupole_splitting_mm_per_s": 0.97, "Vzz_1e21_V_per_m2": 8.31, "asymmetry": 0.8, "Vzz_axis": "along a (towards a neighbouring Fe)", "contact_hyperfine_field_T": null}}}, "ground_state": {"method": "r²SCAN", "program": "dft", "energy_above_hull_meV_per_atom": 236, "magnetic_order": "ferromagnetic", "kind_of_order_is_decided_in_this_method": null}, "notes_on_the_results": {"notes": ["The parameters are for atoms at rest. Velocities are for the γ ray of 77.3 keV. The splitting has the sign of eQVzz, for the ground level's tabulated quadrupole moment Q of +547 mb (Stone, IAEA, INDC(NDS)-0833, 2021).", "At Au the isomer shift comes out as +4.35 mm/s.", "At Au the calculation gives a contact hyperfine field of +115.7 T, counted as positive along the crystal's net spin moment.", "By Löwdin's projections in the DFT code, Au's d orbitals hold 9.73 electrons, and dxy + dx²−y² − (dxz + dyz)/2 − dz² is −0.03, with z along the axis of Vzz. These counts move charge from anions to cations, so they compare only between sites with like neighbours, and to about 0.03 electron. A positive imbalance makes Vzz more positive, but uneven p orbitals, which aren't counted, often outweigh it.", "The isomer shift is against a source in Pt, from the density at the nucleus by a straight line that is fitted to the measured shifts of 12 sites. It misses those by nearly a fifth of their range, so the shift isn't given as a value.", "The remaining notes are on the crystal's structure and ground state.", "The crystal's relaxation began in space group I-42d with 8 atoms in the primitive cell, and didn't keep that symmetry.", "We don't give a verdict on whether the magnetic order is decided, which is in doubt."]}, "run_times": {"this_property": ["r²SCAN single point with electric field gradients (16 atoms, 880 k-points, spin-polarised): 2.3 min on 16 vCPUs (Intel Xeon).", "r²SCAN single point with electric field gradients on a coarser k-mesh as a check (16 atoms, 432 k-points, spin-polarised): 1.9 min on 16 vCPUs (Intel Xeon).", "r²SCAN single point (16 atoms, 360 k-points, spin-polarised): 5.5 min on 16 vCPUs (Intel Xeon).", "Together these used 2.6 vCPU-hours."]}}